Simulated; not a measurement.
{"material": "amorphous Nb₅₁Ta₁₇Ti₁₂Te₂₀ oxide", "nominal_atomic_percent": {"Nb": 15.27, "O": 70.06, "Ta": 5.09, "Te": 5.99, "Ti": 3.59}, "how_its_cells_were_made": "The learned potential PET-MAD-S 1.6 cooled 6 melts of about 98 atoms (starting temperature 3100 to 3900 K) at 68 to 86 K/ps, with its pressure corrected to DFT's, to 45% of their starting temperature, and then to 300 K in a few ps. VASP, in r²SCAN+rVV10 without spin, then relaxed each glass's atoms and volume at 0 K. Springs kept the hot anions from pairing. So fast a quench leaves more disorder than a real glass has, and the composition may really crystallise or unmix.", "cell": "Number 1 of 6. One cell's values scatter about the glass's.", "atoms_in_the_cell": {"Nb": 15, "O": 70, "Ta": 5, "Te": 6, "Ti": 4}, "structure": {"method": "A learned potential's quench, last relaxed in r²SCAN+rVV10 by our DFT code.", "cubic_cell_side_angstrom": 11.341, "positions_angstrom": {"Nb": [[8.96, 0.86, 0.97], [7.11, 9.11, 0.68], [8.27, 8.56, 5.87], [0.45, 7.76, 2.75], [8.85, 3.29, 9.54], [10.13, 10.74, 4.21], [4.56, 4.98, 6.04], [2.86, 2.42, 7.08], [2.39, 11.0, 4.7], [3.59, 2.51, 10.56], [0.65, 4.08, 9.54], [2.99, 10.78, 10.79], [3.6, 9.14, 1.86], [0.21, 9.61, 7.5], [3.29, 6.33, 3.44]], "O": [[6.59, 8.28, 5.06], [10.7, 1.99, 1.26], [3.92, 2.55, 8.67], [9.33, 6.98, 5.7], [0.42, 8.84, 1.17], [1.1, 10.32, 10.55], [7.74, 7.16, 0.95], [1.69, 9.94, 6.24], [1.29, 6.38, 3.97], [3.8, 0.88, 4.06], [10.12, 4.39, 8.59], [9.06, 9.25, 0.5], [3.19, 5.03, 7.38], [9.42, 0.94, 5.28], [5.53, 6.64, 6.9], [5.17, 3.67, 11.07], [6.34, 4.35, 6.29], [6.56, 4.32, 2.36], [1.62, 2.87, 5.57], [0.26, 0.07, 8.19], [4.97, 6.14, 4.56], [0.95, 5.85, 8.69], [8.79, 1.95, 8.04], [0.62, 0.25, 4.56], [5.01, 8.99, 7.5], [10.09, 9.66, 6.37], [1.3, 2.98, 8.14], [8.6, 3.44, 6.06], [6.47, 2.21, 4.49], [3.22, 2.87, 1.17], [0.0, 5.1, 6.14], [3.23, 10.92, 1.41], [1.04, 4.03, 2.74], [10.23, 7.22, 10.9], [2.27, 4.04, 10.36], [3.4, 8.94, 11.31], [10.72, 8.94, 9.06], [3.67, 10.74, 9.01], [8.46, 4.88, 10.67], [10.8, 2.4, 9.87], [10.62, 3.26, 4.45], [8.42, 10.0, 4.52], [2.38, 7.49, 2.04], [8.41, 2.09, 10.99], [2.27, 9.76, 3.36], [2.99, 4.76, 4.63], [4.13, 8.1, 3.62], [4.25, 3.04, 6.02], [4.07, 9.88, 5.5], [1.95, 1.27, 10.47], [7.47, 11.06, 1.03], [3.89, 7.03, 9.01], [8.2, 1.96, 2.43], [5.42, 1.89, 2.06], [10.49, 6.65, 2.13], [11.09, 4.59, 0.03], [0.5, 7.57, 6.89], [10.97, 8.97, 3.89], [5.51, 9.19, 1.78], [9.25, 4.43, 1.99], [10.16, 11.24, 10.9], [3.12, 7.28, 6.11], [7.16, 3.73, 8.67], [7.69, 8.53, 7.57], [9.91, 11.17, 2.48], [4.38, 0.87, 10.9], [2.97, 0.59, 6.72], [4.03, 5.37, 2.05], [6.44, 9.08, 10.42], [2.14, 8.79, 8.28]], "Ta": [[10.7, 9.18, 11.0], [2.4, 6.87, 7.82], [0.99, 4.34, 4.59], [9.2, 6.06, 0.58], [4.85, 3.69, 1.53]], "Te": [[5.72, 7.56, 8.54], [7.96, 3.58, 3.34], [5.65, 0.81, 3.54], [10.42, 6.32, 7.24], [10.22, 2.38, 6.17], [7.07, 2.72, 7.05]], "Ti": [[10.98, 3.67, 1.59], [3.34, 10.03, 7.4], [4.82, 8.12, 5.45], [0.24, 0.71, 9.91]]}}, "density": {"method": "The volume that VASP's r²SCAN+rVV10 gave after the learned potential's quench.", "known_error": "It was 4% from the measured density (root mean square) in 45 oxide glasses and dense films.", "g_per_cm3": 4.98}, "thermal_conductivity": {"method": "Calculated by the harmonic theory of Allen and Feldman, in r²SCAN+rVV10 without spin, by our plane-wave PAW DFT code. That relaxed the cell's atoms again at its volume, to 0.003 eV/Å, and found its force constants by perturbation theory, at 500 eV and Γ. They were interpolated to 4×4×4 wavevectors, with the long-ranged forces of the Born charges. A mode's diffusivity sums its couplings to the others by the heat flux, and we gave that sum's delta function a Gaussian's standard deviation of 1.1 meV, which is four spacings of the lower half of the modes. The modes have Bose–Einstein statistics, and the structure is frozen at every temperature. Anharmonicity, the long free paths of sound waves, any electrons' heat and a film's interfaces are left out.", "known_error": "It usually reads low, and it failed its check on films. For about 55 bulk oxide glasses at room temperature, it gave a median 0.8 of the measured value, and 0.65 to 1.1 for eight in ten. About a quarter of those were measured as diffusivities, which we multiplied by our own heat capacities. For 19 oxide and nitride films the median was 0.8 too, but that range was 0.5 to 1.6, and it predicted the changes between one laboratory's films no better than assuming none. In–Zn and In–Ga–Zn oxides read 0.45 to 0.75, and no oxide of Hf or Zr could be checked. Other temperatures are nearly unchecked, and the cold values can be much lower still, as Si₃N₄'s was at 100 K.", "cautions": ["Some of these results are doubtful; see the notes after them."], "at_300_k_w_per_m_k": 0.69, "along_x_y_and_z_at_300_k_w_per_m_k": [0.661, 0.739, 0.671], "by_temperature_w_per_m_k": {"100 K": 0.347, "150 K": 0.475, "200 K": 0.57, "250 K": 0.639, "300 K": 0.69, "400 K": 0.756, "500 K": 0.795, "600 K": 0.818}, "notes_on_the_results": {"cautions": ["In this cell, some interpolated modes away from Γ are imaginary, and are left out."]}}, "dielectric_response": {"method": "Perturbation theory in r²SCAN+rVV10 by our DFT code, on a shifted 2×2×2 mesh, with the ions' part from the harmonic modes at Γ. One soft mode can dominate that part in a cell.", "known_error": "These weren't themselves checked against measurements. In 356 oxide cells both constants were a median 2% above those of a method in VASP, whose static constant erred by about 25% against measured oxides. That one was 1.6 to 1.8 times too high for five of nine films with much La or Zr, and only 0.4 to 0.6 of the four highest measured constants, those of Nb₂O₅, SrTa₂O₆, LaLuO₃ and a bismuth borate.", "electronic_dielectric_constant": 4.54, "static_dielectric_constant": 26.8, "mean_born_charges_e": {"Nb": 6.42, "O": -2.47, "Ta": 6.19, "Te": 4.43, "Ti": 4.85}}, "run_times": ["r²SCAN+rVV10 relaxation, perturbation theory with a field and Allen–Feldman sums in our DFT code (100 atoms): 604 s on 16 vCPUs (AMD EPYC)."]}